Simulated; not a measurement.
{"formula": "Mg2Sn", "space_group": "Fm-3m", "property": "the elastic constants, and the bulk, shear and Young's moduli", "method": {"name": "small strains, starting from the crystal as relaxed in MS2", "program": "VASP 6.6.1", "run_in": "MS2", "as_run": ["VASP strained the relaxed crystal, in MS2."], "in_general": "The cell is strained slightly along each independent direction, its atoms are relaxed, and the elastic constants are read from the stresses, in the ground state's own method and magnetic order. The moduli are Hill's means for a dense polycrystal at 0 K. They say how a perfect crystal gives at first, and nothing of when it yields or breaks. Our DFT code, VASP or ABINIT gives the forces and stresses, and our own scripts fit the constants to them. Outside our DFT code they also relax the atoms, and they correct VASP's stress for its cutoff."}, "notes": ["VASP strained the relaxed crystal, in MS2."], "structure": {"cell": {"a": 6.758}, "sites": [["Mg", "8c", 0.25, 0.25, 0.25], ["Sn", "4a", 0, 0, 0]], "relaxed_in": "MS2", "starting_structure": "a measured one from the Crystallography Open Database"}, "values": {"bulk_modulus_in_GPa": 45, "shear_modulus_in_GPa": 31, "Young's_modulus_in_GPa": 75}, "notes_on_the_results": {"notes": ["Elastic constants in GPa (atoms relaxed under strains of about 2%): C₁₁ = 79.0, C₁₂ = 27.9, C₄₄ = 34.9.", "A polycrystal, by Hill's mean: bulk modulus 44.9 GPa, shear modulus 30.8 GPa, Young's modulus 75.2 GPa, Poisson's ratio 0.22."]}, "run_times": {"this_calculation": ["The learned potential PET-OMat, finite-difference Hessian to precondition DFT's relaxation for the elastic constants, 2 runs (3 atoms): 8 to 10 s each on 4 vCPUs (AMD EPYC).", "VASP, MS2 relaxation in a fixed cell for the elastic constants, 2 runs (3 atoms, 16×16×16 k-mesh): 5.1 min (2 steps) and 5.5 min (3 steps) on 16 vCPUs (AMD EPYC).", "Together these used 2.9 vCPU-hours."]}}